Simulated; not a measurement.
{"formula": "Mg2Ru5SiP2", "space_group": "P4/mbm", "property": "Mössbauer parameters", "of": {"nucleus": "99Ru"}, "method": {"name": "r²SCAN", "program": "dft", "known_error": "In our tests its isomer shifts missed 11 measured ones by 0.06 mm/s on average, of a range of 1.9."}, "notes": ["The parameters are for atoms at rest. Velocities are for the γ ray of 89.4 keV. The coupling is eQVzz, for the excited level's tabulated quadrupole moment Q of +231 mb (Stone, IAEA, INDC(NDS)-0833, 2021). A site's number counts its element's sites in the structure's order.", "The isomer shift is against Ru metal, from the density at the nucleus by a straight line that is fitted to the measured shifts of 11 sites. Four of those are complex ions, which we calculated in salts of our own choice. We haven't compared this nucleus's calculated couplings with measured ones."], "structure": {"cell": {"a": 9.63, "c": 3.005}, "sites": [["Mg", "4g", 0.1716, 0.6716, 0], ["Ru", "2c", 0, 0.5, 0.5], ["Ru", "8j", 0.0731, 0.2008, 0.5], ["Si", "2a", 0, 0, 0], ["P", "4g", 0.3683, 0.8683, 0]], "relaxed_in": "r²SCAN", "starting_structure": "a calculated one from the Alexandria database"}, "values": {"sites": {"Ru1": {"isomer_shift_mm_per_s": -0.47, "quadrupole_coupling_mm_per_s": 0.22, "Vzz_1e21_V_per_m2": 2.83, "asymmetry": 0.35, "Vzz_axis": "along c"}, "Ru2": {"isomer_shift_mm_per_s": -0.51, "quadrupole_coupling_mm_per_s": -0.27, "Vzz_1e21_V_per_m2": -3.5, "asymmetry": 0.05, "Vzz_axis": "at right angles to c"}}, "mean_isomer_shift_mm_per_s": -0.5}, "ground_state": {"method": "r²SCAN", "program": "dft", "energy_above_hull_meV_per_atom": 7, "magnetic_order": "none"}, "notes_on_the_results": {"notes": ["At Ru2, a coarser mesh of k-points changes the quadrupole coupling by 0.02 mm/s.", "By Löwdin's projections, Ru1's d orbitals hold 7.75 electrons, and dxy + dx²−y² − (dxz + dyz)/2 − dz² is +0.21, with z along the axis of Vzz; Ru2's d orbitals hold 7.66 electrons, and dxy + dx²−y² − (dxz + dyz)/2 − dz² is −0.36, with z along the axis of Vzz. These counts move charge from anions to cations, so they compare only between sites with like neighbours, and to about 0.03 electron. A positive imbalance makes Vzz more positive, but uneven p orbitals, which aren't counted, often outweigh it."]}, "run_times": {"this_property": ["r²SCAN single point with electric field gradients, 2 runs (20 atoms): 7 s (324 k-points) and 8 s (650 k-points) on 16 vCPUs (AMD EPYC).", "r²SCAN single point (20 atoms, 324 k-points): 10 s on 16 vCPUs (AMD EPYC).", "Together these used 6.7 vCPU-minutes."]}}